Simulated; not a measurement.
{"formula": "TiNi10B3", "space_group": "Fm-3m", "property": "Bader charges", "method": {"name": "r²SCAN, with Bader's analysis of the density", "program": "our DFT code", "known_error": "In our tests on over 100 crystals, our DFT code's and VASP's mean charges of an element differed by 0.01 e in the median, and by about 0.3 e at most, in perchlorates, where our DFT code's match a calculation with all the electrons."}, "notes": ["A Bader charge is not an oxidation state: in a salt it's usually smaller, and in an alloy it also counts how the atoms share the space.", "Our own script averages the atoms' charges, and gives any maximum of the density on a bond between two like atoms of a non-metal or metalloid to those atoms.", "Electrons between the atoms, as in an electride, count as an atom's unless the density has a maximum there."], "structure": {"cell": {"a": 10.356}, "sites": [["Ti", "8c", 0.25, 0.25, 0.25], ["Ni", "32f", 0.3826, 0.3826, 0.3826], ["Ni", "48h", 0, 0.1688, 0.1688], ["B", "24e", 0.2688, 0, 0]], "relaxed_in": "r²SCAN", "starting_structure": "a calculated one from the Alexandria database"}, "values": {"mean_charges_e": {"Ti": 1.52, "Ni": -0.06, "B": -0.31}, "mean_basin_volumes_Å3": {"Ti": 9.2, "Ni": 10.8, "B": 7.2}}, "ground_state": {"method": "r²SCAN", "program": "our DFT code", "energy_above_hull_meV_per_atom": 40, "magnetic_order": "none"}, "run_times": {"this_property": ["Our DFT code, r²SCAN single point with Bader charges (28 atoms, 7×7×7 k-mesh): 71 s on 4 vCPUs (AMD EPYC)."]}}